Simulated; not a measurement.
{"formula": "C6H4Cu2N2S2", "space_group": "Ama2", "property": "Bader charges", "method": {"name": "r²SCAN+rVV10, with Bader's analysis of the density", "program": "our DFT code", "known_error": "In our tests on over 100 crystals, our DFT code's and VASP's mean charges of an element differed by 0.01 e in the median, and by about 0.3 e at most, in perchlorates, where our DFT code's match a calculation with all the electrons."}, "notes": ["Sites are numbered by element in the order of the structure's list, and are given only where an element's atoms differ by 0.05 e or more.", "A Bader charge is not an oxidation state: in a salt it's usually smaller, and in an alloy it also counts how the atoms share the space.", "Our own script averages the atoms' charges, and gives any maximum of the density on a bond between two like atoms of a non-metal or metalloid to those atoms.", "The remaining notes are on the crystal's structure and ground state.", "r²SCAN+rVV10 puts Cu's and Ag's filled d levels too high, so such a compound's gap is typically 0.6 to 1.1 eV too narrow, and can close."], "values": {"mean_charges_e": {"Cu": 0.6, "C": 0.24, "N": -1.37, "H": 0.09, "S": -0.12}, "charges_of_unlike_sites_e": {"C1": 0.54, "C2": 0.0, "C3": 0.52, "C4": 0.01, "C5": 0.52, "C6": -0.16, "N1": -1.41, "N2": -1.33, "S1": 0.13, "S2": -0.38}, "mean_basin_volumes_Å3": {"Cu": 15.8, "C": 10.3, "N": 15.6, "H": 5.9, "S": 22.7}}, "structure": {"cell": {"a": 7.119, "b": 8.472, "c": 12.84}, "sites": [["Cu", "4a", 0, 0, 0], ["Cu", "4b", 0.25, 0.1374, 0.4354], ["C", "4a", 0, 0, 0.237], ["C", "4b", 0.25, 0.1219, 0.7639], ["C", "4b", 0.25, 0.1662, 0.6605], ["C", "4b", 0.25, 0.353, 0.207], ["C", "4b", 0.25, 0.4077, 0.1056], ["C", "4b", 0.25, 0.4616, 0.2884], ["N", "4a", 0, 0, 0.1456], ["N", "4b", 0.25, 0.0621, 0.5814], ["H", "4b", 0.25, 0.2115, 0.8241], ["H", "4b", 0.25, 0.2274, 0.222], ["H", "4b", 0.25, 0.2896, 0.6391], ["H", "4b", 0.25, 0.3257, 0.0405], ["S", "4a", 0, 0, 0.3645], ["S", "4b", 0.25, 0.4006, 0.4202]], "relaxed_in": "r²SCAN+rVV10", "starting_structure": "a measured one from the Crystallography Open Database"}, "ground_state": {"method": "r²SCAN+rVV10", "program": "our DFT code", "energy_above_hull_meV_per_atom": 237, "magnetic_order": "none"}, "run_times": {"this_property": ["Our DFT code, r²SCAN+rVV10 single point with Bader charges (32 atoms, 96 k-points): 28 s on 16 vCPUs (AMD EPYC)."]}}